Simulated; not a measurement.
{"formula": "C5H9LiO2", "space_group": "P2_1/c", "property": "electric field gradients and quadrupole couplings", "method": {"name": "r²SCAN+rVV10", "program": "dft", "known_error": "In our tests on 74 crystals, 83 quadrupole couplings of various elements lay typically 10% from the measured ones, and within 25% four times in five, though small ones can be far off."}, "notes": ["The gradients are for atoms at rest. Vzz is the tensor's principal value of largest size. A coupling is the size of eQVzz/h, for the isotope's tabulated quadrupole moment Q (Stone, IAEA, INDC(NDS)-0833, 2021). A site's number counts its element's sites in the structure's order.", "Our tests had no ²H. Where water or a CH₃, NH₃ or NH₄ group turns, a measured coupling is an average, and can be far smaller.", "The remaining notes are on the crystal's structure and ground state.", "The gap in r²SCAN+rVV10 is typically 20 to 30% too narrow, by our tests."], "caution": "Some of these results are doubtful; see the notes after them.", "structure": {"cell": {"a": 14.183, "b": 4.891, "c": 8.311, "beta": 96.84}, "sites": [["Li", "4e", 0.0036, 0.0998, 0.1459], ["H", "4e", 0.1488, 0.155, 0.4063], ["H", "4e", 0.214, 0.196, 0.5954], ["H", "4e", 0.2235, 0.7015, 0.3696], ["H", "4e", 0.2825, 0.7142, 0.566], ["H", "4e", 0.3143, 0.1056, 0.291], ["H", "4e", 0.3686, 0.1415, 0.4902], ["H", "4e", 0.3898, 0.6336, 0.2803], ["H", "4e", 0.4481, 0.6898, 0.4769], ["H", "4e", 0.4754, 0.6034, 0.8144], ["C", "4e", 0.1027, 0.5948, 0.0889], ["C", "4e", 0.182, 0.0401, 0.5118], ["C", "4e", 0.2563, 0.6573, 0.9621], ["C", "4e", 0.3397, 0.5106, 0.9006], ["C", "4e", 0.4178, 0.7077, 0.8657], ["O", "4e", 0.0585, 0.047, 0.6833], ["O", "4e", 0.083, 0.6587, 0.5561]], "relaxed_in": "r²SCAN+rVV10", "starting_structure": "a measured one from the Crystallography Open Database"}, "values": {"sites": {"Li": {"Vzz_1e21_V_per_m2": 0.083, "asymmetry": 0.55, "Vzz_axis": "towards a neighbouring O", "isotope": "7Li", "quadrupole_coupling_size_MHz": 0.08, "highest_NQR_line_MHz": 0.042}, "H1": {"Vzz_1e21_V_per_m2": 2.64, "asymmetry": 0.03, "isotope": "2H", "quadrupole_coupling_size_MHz": 0.182, "highest_NQR_line_MHz": 0.138}, "H2": {"Vzz_1e21_V_per_m2": 2.76, "asymmetry": 0.05, "isotope": "2H", "quadrupole_coupling_size_MHz": 0.191, "highest_NQR_line_MHz": 0.145}, "H3": {"Vzz_1e21_V_per_m2": 2.75, "asymmetry": 0.02, "isotope": "2H", "quadrupole_coupling_size_MHz": 0.19, "highest_NQR_line_MHz": 0.144}, "H4": {"Vzz_1e21_V_per_m2": 2.73, "asymmetry": 0.03, "isotope": "2H", "quadrupole_coupling_size_MHz": 0.189, "highest_NQR_line_MHz": 0.143}, "H5": {"Vzz_1e21_V_per_m2": 2.74, "asymmetry": 0.02, "isotope": "2H", "quadrupole_coupling_size_MHz": 0.19, "highest_NQR_line_MHz": 0.143}, "H6": {"Vzz_1e21_V_per_m2": 2.72, "asymmetry": 0.02, "isotope": "2H", "quadrupole_coupling_size_MHz": 0.188, "highest_NQR_line_MHz": 0.142}, "H7": {"Vzz_1e21_V_per_m2": 2.79, "asymmetry": 0.03, "isotope": "2H", "quadrupole_coupling_size_MHz": 0.193, "highest_NQR_line_MHz": 0.146}, "H8": {"Vzz_1e21_V_per_m2": 2.79, "asymmetry": 0.03, "isotope": "2H", "quadrupole_coupling_size_MHz": 0.193, "highest_NQR_line_MHz": 0.146}, "H9": {"Vzz_1e21_V_per_m2": 2.82, "asymmetry": 0.02, "isotope": "2H", "quadrupole_coupling_size_MHz": 0.195, "highest_NQR_line_MHz": 0.147}, "C1": {"Vzz_1e21_V_per_m2": 4.48, "asymmetry": 0.43}, "C2": {"Vzz_1e21_V_per_m2": 0.55, "asymmetry": 0.56}, "C3": {"Vzz_1e21_V_per_m2": -0.51, "asymmetry": 0.84}, "C4": {"Vzz_1e21_V_per_m2": -0.37, "asymmetry": 0.58}, "C5": {"Vzz_1e21_V_per_m2": 0.38, "asymmetry": 0.1}, "O1": {"Vzz_1e21_V_per_m2": -12.8, "asymmetry": 0.65, "isotope": "17O", "quadrupole_coupling_size_MHz": 7.94, "highest_NQR_line_MHz": 2.22}, "O2": {"Vzz_1e21_V_per_m2": -13.5, "asymmetry": 0.51, "isotope": "17O", "quadrupole_coupling_size_MHz": 8.38, "highest_NQR_line_MHz": 2.4}}}, "ground_state": {"method": "r²SCAN+rVV10", "program": "dft", "energy_above_hull_meV_per_atom": 51, "magnetic_order": "none"}, "notes_on_the_results": {"notes": ["Where the asymmetry is near 1, Vzz's sign and axis say little."]}, "run_times": {"this_property": ["r²SCAN+rVV10 single point with electric field gradients (68 atoms, 80 k-points): 16 s on 16 vCPUs (AMD EPYC)."]}}